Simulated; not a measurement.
{"formula": "K6AmO6", "space_group": "R-3", "property": "orbital make-up of the electronic states", "method": {"name": "r²SCAN, with Löwdin's projections of the states", "program": "our DFT code", "known_error": "In our tests on 61 crystals, our DFT code and VASP agreed within 0.05 eV on a centre and 1 point on a share nine times in ten, but another choice of orbitals often changes a share by 10 to 60% of itself, and typically moves a centre by 0.1 eV, or by 0.3 for an early metal's d and 0.7 for a metal's p."}, "notes": ["Our DFT code projects the states on free atoms' orbitals, made orthogonal by Löwdin's method, and our own script averages over energy, so counts and shares are approximate.", "A shell's centre is the mean energy of the middle 80% of its filled states, over all its element's atoms, and its marks are the means around their 10% and 90% points. Its count includes its share of the bonds, so a formally empty shell has one too.", "What a shell has below the lowest energy that is counted, as in the 2s bands of N, O and F, is left out, so its count can be short.", "Energies are from the valence-band top, and states are counted down to −12 eV, or −17 for K 3p. A shell may have gaps between its marks, so its centre is a mean and needn't be a level. Weight in a distant band can pull a mark far out, and the centre too.", "In reality the 5f states of Am are much changed by spin–orbit coupling and by correlation, which are left out, so their figures are only a rough guide.", "The shares of the highest filled and the lowest empty state are means over any states that are degenerate with them. Those within 0.3 eV can differ, since a flatter band nearby can outweigh that state.", "The rest of the states lies in shells that aren't named, such as most elements' outer s, or in no orbital, as between the atoms. Most metals' empty p shells aren't projected on, so their neighbours' counts and shares take in part of that weight.", "The d shell of Am is wide enough to take in part of the neighbours' states, so its weight in the filled states can be too high.", "The remaining notes are on the crystal's structure and ground state.", "Nearly all the compounds of Am from which the hull is built are copies of like elements' compounds, so a missing competing phase is likelier than usual.", "A partly filled 5f shell has several states in r²SCAN, and a calculation can end in one that is up to 0.1 eV per atom above the lowest, with another gap and another ranking of the magnetic orders. In our tests against measurement, r²SCAN bound trivalent americium too weakly, by about 0.8 eV for each Am atom, and tetravalent by 0.4. So it can make americium divalent where it really isn't.", "r²SCAN puts the filled 5f levels of americium too high and the empty ones too low, so the real gap may be much wider than r²SCAN's, as it was by 1.5 to 2 eV in our tests of three dioxides.", "r²SCAN can choose the wrong magnetic order, or give one to a crystal that really has none."], "caution": "The crystal's structure or ground state is in some doubt; see the notes after the results.", "values": {"filled_shells": {"K 3p": {"electrons_per_atom": 5.9, "centre_eV": -13.36, "lower_mark_eV": -13.8, "upper_mark_eV": -13.1}, "Am 6d": {"electrons_per_atom": 1.6, "centre_eV": -2.79, "lower_mark_eV": -3.0, "upper_mark_eV": -2.5}, "Am 5f": {"electrons_per_atom": 5.7, "centre_eV": -1.71, "lower_mark_eV": -2.6, "upper_mark_eV": -0.1}, "O 2p": {"electrons_per_atom": 4.9, "centre_eV": -1.9, "lower_mark_eV": -2.9, "upper_mark_eV": -0.9}}, "shares_within_0.3_eV_of_the_valence_band_top_percent": {"Am 5f": 48, "O 2p": 48, "the rest": 4}, "shares_within_0.3_eV_of_the_conduction_band_bottom_percent": {"Am 5f": 66, "O 2p": 30, "the rest": 4}, "shares_of_the_highest_filled_state_percent": {"O 2p": 51, "Am 5f": 45, "the rest": 4}, "shares_of_the_lowest_empty_state_percent": {"Am 5f": 68, "O 2p": 27, "the rest": 4}, "other_spins_edge_below_the_valence_band_top_eV": 0.99, "other_spins_edge_above_the_conduction_band_bottom_eV": 1.55, "top_and_bottom_have_opposite_spins": false}, "structure": {"cell": {"a": 10.17, "c": 8.129}, "sites": [["K", "18f", 0.0478, 0.2602, 0.6622], ["Am", "3a", 0, 0, 0], ["O", "18f", 0.0368, 0.1845, 0.1499]], "relaxed_in": "r²SCAN", "starting_structure": "a guess, made by putting other elements into another crystal's structure, with its cell estimated from like compounds, by learned potentials and a fit to DFT's volumes"}, "ground_state": {"method": "r²SCAN", "program": "our DFT code", "energy_above_hull_meV_per_atom": 0, "magnetic_order": "ferromagnetic", "kind_of_order_is_decided_in_this_method": false}, "notes_on_the_results": {"notes": ["The highest energy at which K 3p holds most of the states is −12.98 eV, and the next band begins 9.65 eV above that.", "The remaining notes are on the crystal's structure and ground state.", "The crystal's relaxation moved far from the starting structure.", "The ground state's moments on americium are the spins alone, without the orbital moments that spin–orbit coupling brings. The real moments on americium, and their order, may be quite different, or they may vanish.", "The magnetic order is undecided, since the lowest states are too close to rank with confidence.", "A distortion to a lower symmetry shifts atoms by up to 0.02 Å, which is averaged out in the structure that is given."]}, "run_times": {"this_property": ["Our DFT code, r²SCAN single point with density of states (13 atoms, 5×5×5 k-mesh, 10×10×10 k-mesh for the density of states, spin-polarised): 3.4 min on 16 vCPUs (Intel Xeon)."]}}